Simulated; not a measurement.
{"formula": "VFe5Ni6", "space_group": "C2/m", "property": "plasma frequency and Fermi velocity", "method": {"name": "r²SCAN", "program": "The DFT code and BoltzTraP2 26.3.1", "known_error": "In our tests on 28 metals, its plasma frequencies missed the measured ones by 13% in the median and were mostly too high, most of all in the magnets Fe and FeSn, at 1.7 and 2.6 times the measured."}, "notes": ["BoltzTraP2 interpolated the bands from 3196 irreducible k-points. The sums over the Fermi surface are at 300 K, without spin–orbit coupling. The plasma frequency is Drude's, unscreened. All electrons are taken to have one mean free path λ, which isn't calculated. Correlations that make electrons heavier are left out.", "These are the figures of the magnetic order that is given, and can change much with that order.", "The remaining notes are on the crystal's structure and ground state.", "r²SCAN puts the magnetic metals Cr, Fe and Co too low in energy beside many of their compounds, so one that has been made can seem unstable, most of all where that element is among its competing phases.", "r²SCAN can give a metal moments that are too large, or that the real one lacks, and can choose the wrong order."], "values": {"plasma_frequency_eV": 4.22, "rms_fermi_velocity_1e5_m_per_s": 3.77, "resistivity_times_mean_free_path_1e-16_ohm_m2": 11.7, "lowest_plasma_frequency_eV": 3.84, "highest_plasma_frequency_eV": 4.43, "resistivity_times_mean_free_path_along_best_axis_1e-16_ohm_m2": 10.3, "resistivity_times_mean_free_path_along_worst_axis_1e-16_ohm_m2": 14.2, "spin_polarisation_of_current_percent": -3}, "structure": {"cell": {"a": 12.33, "b": 5.008, "c": 4.377, "beta": 90.48}, "sites": [["V", "2a", 0, 0, 0], ["Fe", "2b", 0, 0.5, 0], ["Fe", "4i", 0.1661, 0, 0.3331], ["Fe", "4i", 0.3338, 0, 0.6704], ["Ni", "4h", 0, 0.2518, 0.5], ["Ni", "8j", 0.1671, 0.2508, 0.831]], "relaxed_in": "r²SCAN", "starting_structure": "a calculated one from the Alexandria database"}, "ground_state": {"method": "r²SCAN", "program": "dft", "energy_above_hull_meV_per_atom": 20, "magnetic_order": "ferrimagnetic"}, "notes_on_the_results": {"notes": ["The plasma frequency is 4.43 eV along b, 4.38 at 12° from c and 3.84 at 12° from the normal to the bc plane, with a root mean square of 4.22.", "The resistivity times λ is 10.3 × 10⁻¹⁶ Ω m² along b, 11.3 at 17° from c and 14.2 at 17° from the normal to the bc plane, with a harmonic mean of 11.7.", "The mean plasma frequency is 2.95 eV for the majority spin and 3.03 eV for the minority spin, which add in squares. In these sums the two spins have 0.20 and 0.34 states per eV and atom, with root-mean-square velocities of 4.31 and 3.40 × 10⁵ m/s. With one relaxation time, the current's spin polarisation is 3%, in favour of the minority spin."]}, "run_times": {"this_property": ["r²SCAN single point with band energies, 20 runs (12 atoms, 640 k-points, spin-polarised): from 30 s (bands at 154 k-points) to 77 s (bands at 320 k-points) on 16 vCPUs (AMD EPYC), summing to 16 min.", "BoltzTraP2, band interpolation and Boltzmann transport, 3 runs (12 atoms): from 7 s (15 bands, 154 irreducible k-points) to 13 s (15 bands, 1,113 irreducible k-points) on 4 vCPUs (AMD EPYC), summing to 28 s.", "BoltzTraP2, band interpolation and Boltzmann transport (12 atoms, 16 bands, 3,196 irreducible k-points): 33 s on 32 vCPUs (Intel Xeon).", "Together these used 4.5 vCPU-hours."]}}